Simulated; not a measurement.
{"formula": "Ca5In2Ga2", "space_group": "Cmce", "property": "orbital make-up of the electronic states", "method": {"name": "r²SCAN, with Löwdin's projections of the states", "program": "our DFT code", "known_error": "In our tests on 61 crystals, our DFT code and VASP agreed within 0.05 eV on a centre and 1 point on a share nine times in ten, but another choice of orbitals often changes a share by 10 to 60% of itself, and typically moves a centre by 0.1 eV, or by 0.3 for an early metal's d and 0.7 for a metal's p."}, "notes": ["Our DFT code projects the states on free atoms' orbitals, made orthogonal by Löwdin's method, and our own script averages over energy, so counts and shares are approximate.", "A shell's centre is the mean energy of the middle 80% of its filled states, over all its element's atoms, and its marks are the means around their 10% and 90% points. Its count includes its share of the bonds, so a formally empty shell has one too.", "Energies are from the Fermi level, and states are counted down to −17 eV. A shell may have gaps between its marks, so its centre is a mean and needn't be a level. Weight in a distant band can pull a mark far out, and the centre too.", "Densities of states are of both spins, and are converged to about 5%, except beside narrow peaks and in dips. Those at the Fermi level are averaged over about 0.1 eV, so beside a steep edge they take in its tail.", "The rest of the states lies in shells that aren't named, such as most elements' outer s, or in no orbital, as between the atoms. Most metals' empty p shells aren't projected on, so their neighbours' counts and shares take in part of that weight.", "The empty d shell of Ca is projected on for the shares, and not for the counts.", "The d shell of Ca is wide enough to take in part of the neighbours' states, so its weight at the Fermi level can be too high.", "These states are calculated without spin–orbit coupling, which would split In 5p."], "values": {"filled_shells": {"In 5s": {"electrons_per_atom": 1.6, "centre_eV": -5.2, "lower_mark_eV": -6.1, "upper_mark_eV": -2.9}, "In 5p": {"electrons_per_atom": 2.9, "centre_eV": -1.16, "lower_mark_eV": -2.9, "upper_mark_eV": -0.3}, "Ga 4s": {"electrons_per_atom": 1.5, "centre_eV": -5.94, "lower_mark_eV": -7.5, "upper_mark_eV": -3.0}, "Ga 4p": {"electrons_per_atom": 3.0, "centre_eV": -1.4, "lower_mark_eV": -4.1, "upper_mark_eV": -0.3}}, "states_at_the_fermi_level_per_eV_per_atom": 0.52, "mean_states_per_eV_per_atom_in_ranges_from_the_fermi_level": {"−1.5 to 0 eV": 0.69, "−0.3 to 0 eV": 0.63, "0 to 0.3 eV": 0.62, "0 to 1.5 eV": 0.55}, "shares_at_the_fermi_level_percent": {"Ca 3d": 37, "In 5p": 29, "Ga 4p": 26, "In 5s": 2, "the rest": 7}, "states_at_the_fermi_level_per_eV_per_atom_of_its_element": {"Ca 3d": 0.34, "In 5s": 0.036, "In 5p": 0.66, "Ga 4s": 0.011, "Ga 4p": 0.6}}, "structure": {"cell": {"a": 16.989, "b": 8.2, "c": 7.597}, "sites": [["Ca", "4a", 0, 0, 0], ["Ca", "16g", 0.1316, 0.1897, 0.3158], ["In", "8d", 0.2202, 0, 0], ["Ga", "8f", 0, 0.119, 0.5941]], "relaxed_in": "r²SCAN", "starting_structure": "a calculated one from the Alexandria database"}, "ground_state": {"method": "r²SCAN", "program": "our DFT code", "energy_above_hull_meV_per_atom": 95, "magnetic_order": "none"}, "notes_on_the_results": {"notes": ["Within 1.5 eV of the Fermi level the density of states, per eV and atom and averaged over about 0.1 eV, is highest (0.89) at −0.35 eV. It stays above half of that from −1.48 to +1.18 eV. Within 1.5 eV of the Fermi level it is lowest (0.43) at the lower end of that range."]}, "run_times": {"this_property": ["Our DFT code, r²SCAN single point with density of states, 2 runs (18 atoms, 5×5×5 k-mesh, 9×9×9 k-mesh for the density of states): 32 to 80 s each on 16 vCPUs.", "Of these, the runs added for the analysis of the shells (methods run: r²SCAN) used 8.5 vCPU-minutes.", "Of these, the runs added for the analysis of the Fermi level (methods run: r²SCAN) used 21 vCPU-minutes.", "A calculation may also rest on runs that weren't added for it."]}}